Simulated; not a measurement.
{"formula": "Cs2AgCdF6", "space_group": "I4/mmm", "property": "magnetic ground state among collinear orders", "method": {"name": "r²SCAN", "program": "dft", "known_error": "On insulators without a U in our tests, it told rightly whether a magnet has a net moment or is an antiferromagnet in 124 of 135, missed measured ordered moments by 0.4 μB on average, and gave an order to 9 of 22 that really have none. Its competing phases and elements may have used any of our builds. Put on one zero, their energies agreed within 0.13 meV per atom in nine of ten, but about one magnetic run in fifty ended in another state."}, "notes": ["The moments are spins alone, and a site's is that within a sphere whose radius is about 0.4 of its atom's shortest bond.", "A label such as F2 counts that element's sites, in the structure's order."], "caution": "Some of these results are doubtful; see the notes after them.", "values": {"magnetic_order": "antiferromagnetic", "kind_of_order_is_decided_in_this_method": true, "net_moment_μB_per_formula_unit": 0.0, "site_moments_μB": {"Ag": [0.55, -0.55], "F2": [0.09, -0.09]}, "list_of_orders": [{"order": "the ground state's order (spins opposed in all of the Ag–Ag pairs at 6.21 Å and half at 6.43 Å)", "energy_meV_per_magnetic_atom": -6.1}, {"order": "spins opposed in half of the Ag–Ag pairs at 6.21 Å and half at 6.43 Å", "energy_meV_per_magnetic_atom": -5.0}, {"order": "parallel spins", "energy_meV_per_magnetic_atom": 0}, {"order": "spins opposed in none of the Ag–Ag pairs at 6.21 Å and all at 6.43 Å", "energy_meV_per_magnetic_atom": 3.6}]}, "structure": {"cell": {"a": 6.2, "c": 9.403}, "sites": [["Cs", "4d", 0, 0.5, 0.25], ["Ag", "2a", 0, 0, 0], ["Cd", "2b", 0, 0, 0.5], ["F", "4e", 0, 0, 0.2713], ["F", "8h", 0.2414, 0.2414, 0]], "relaxed_in": "r²SCAN", "starting_structure": "a calculated one from the Alexandria database"}, "ground_state": {"method": "r²SCAN", "program": "dft", "energy_above_hull_meV_per_atom": 24}, "notes_on_the_results": {"notes": ["By their coarse meshes of k-points, the list's energies can be several meV off.", "Spins are opposed in all of the Ag–Ag pairs at 6.20 Å and in half at 6.43 Å. The spins form alternating (110) layers, 4.4 Å apart. With its spins parallel, the net moment is 1.00 μB per formula unit, which counts the spin outside the spheres too.", "This is the lowest state found from five collinear starts. The list's distances and energies, per Ag, are from rougher runs with fewer k-points, on the structure relaxed from parallel spins. With the two compared states relaxed and with the full k-points, this state lies 6.3 meV per Ag below parallel spins. The list leaves out the state without moments, which lies at +214.", "Without a U, the gap in r²SCAN of a compound with moments on an open d shell can be several times too narrow."]}}